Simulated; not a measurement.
{"formula": "CdZn4S5", "space_group": "P3m1", "property": "band gap", "method": {"name": "HSE06, without phonons or spin–orbit coupling, but for the values that name the coupling", "program": "dft", "known_error": "In our tests on 150 semiconductors to which it gave 1 to 4 eV, HSE06 missed the measured gap by 0.3 eV on average, and was up to about 1 eV too narrow in ionic ones."}, "structure": {"cell": {"a": 3.864, "c": 31.972}, "sites": [["Cd", "1a", 0, 0, 0], ["Cd", "1a", 0, 0, 0.2094], ["Zn", "1a", 0, 0, 0.4092], ["Zn", "1a", 0, 0, 0.6029], ["Zn", "1a", 0, 0, 0.7966], ["Zn", "1b", "1/3", "2/3", 0.1027], ["Zn", "1b", "1/3", "2/3", 0.3123], ["Zn", "1b", "1/3", "2/3", 0.506], ["Zn", "1b", "1/3", "2/3", 0.6998], ["Zn", "1b", "1/3", "2/3", 0.8932], ["S", "1a", 0, 0, 0.0791], ["S", "1a", 0, 0, 0.2885], ["S", "1a", 0, 0, 0.4822], ["S", "1a", 0, 0, 0.676], ["S", "1a", 0, 0, 0.8697], ["S", "1b", "1/3", "2/3", 0.1754], ["S", "1b", "1/3", "2/3", 0.3854], ["S", "1b", "1/3", "2/3", 0.5791], ["S", "1b", "1/3", "2/3", 0.7728], ["S", "1b", "1/3", "2/3", 0.9659]], "relaxed_in": "r²SCAN", "starting_structure": "a calculated one from the Materials Project"}, "values": {"band_gap_eV": 2.57, "gap_type": "direct", "valence_top_at": "Γ", "conduction_bottom_at": "Γ", "least_direct_gap_eV": 2.57, "band_gap_with_spin_orbit_eV": 2.55}, "measured": ["Measured on Zn4CdS5 (alloy, F-43m): band gap 3.25 eV (film, 190 nm, optical absorption)."], "ground_state": {"method": "r²SCAN", "program": "dft", "energy_above_hull_meV_per_atom": 23, "band_gap_eV": 1.97, "magnetic_order": "none"}, "notes_on_the_results": {"notes": ["The gap with spin–orbit coupling is HSE06's, less the 0.02 eV that the coupling takes from the gap in r²SCAN on this structure."]}, "run_times": {"this_property": ["HSE06 single point (20 atoms, 36 k-points): 25 s on 16 vCPUs (AMD EPYC).", "r²SCAN+SOC single point with band energies (20 atoms, 36 k-points, with a search for the band edges over many further k-points): 56 s on 16 vCPUs (AMD EPYC).", "Together these used 22 vCPU-minutes.", "Of these, the runs added for a study of the band edges with spin–orbit coupling (methods run: r²SCAN+SOC) used 15 vCPU-minutes.", "A calculation may also rest on runs that weren't added for it."]}}